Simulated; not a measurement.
{"formula": "TiGe2O6", "space_group": "C2/c", "property": "point defect", "of": {"defect": "Al on Ti's site"}, "method": {"name": "r²SCAN supercell at one k-point, searched from several starting structures in PBEsol, relaxed in VASP, given its energies by single points in our DFT code, corrected for its size, and set against HSE06's band edges", "program": "VASP 6.6.1 for the supercells' structures, with our DFT code for their energies, our DFT code for the band edges and the permittivity, and pydefect 0.10.1 for the correction", "known_error": "Twenty-four acceptors' levels were 0.26 eV from measured ones on average, and mostly too deep, and localised holes were up to 0.8 eV too deep; formation energies were 0.5 eV off for Schottky and Frenkel pairs, nearly all in halides, and a like calculation of neutral oxygen vacancies was 0.8 eV off. All those tests but the oxygen vacancies' had VASP's energies for the supercells, and not our DFT code's. The cells weren't relaxed again in our DFT code, which would usually change the energies only slightly. A capture's relaxation and emission peak are more sensitive to that."}, "notes": ["Charges from +1 to −1 were calculated, in a supercell of 72 atoms whose images lie 10.0 Å apart. There, at one mean-value k-point, away from Γ, VASP relaxed ten defect structures with PBEsol, and then, with r²SCAN, the best at each charge that the defect held. A relaxation stops, often at its first step in the second functional, once it is predicted to gain under 4 meV more in the first or 8 meV in the second, and that gain is counted. One that runs out of steps may have up to 50 meV left. The size correction (after Kumagai and Oba) uses a static permittivity of 9.3 to 13.0 by axis.", "This Al has no valence electron left to give once the defect's charge is −1, so at +1 the further holes are on the host's atoms. Only the nearest neighbours are listed, so longer bonds may be left out. In such a compound of Ti, HSE06's gap may be too wide as well as too narrow, and the levels' depths err with it. The edges' error also passes into the formation energies of charged states, and of those with a shallow or localised carrier.", "The remaining notes are on the crystal's structure and ground state.", "In a wide-gap oxide of Ti, V, Nb, Ta, Mo or W, the gap in r²SCAN is typically 0 to 15% below the measured edge of absorption, by our tests."], "caution": "Some of these results are doubtful; see the notes after them.", "values": {"host_band_gap_eV": 5.13, "stable_charges": [1, 0, -1], "transition_levels": [{"charges": "+1/0", "above_valence_band_eV": null, "below_conduction_band_eV": null}, {"charges": "0/-1", "above_valence_band_eV": 1.66, "below_conduction_band_eV": 3.47, "kind": "hole localised at the defect"}], "formation_energy_with_fermi_level_at_valence_band_top_eV": {"+1": null, "0": 1.94, "-1": 3.6}, "formation_energy_with_fermi_level_in_mid_gap_eV": 1.03, "growth_for_these_energies": {"favours_the_defect": "most", "chemical_potentials_from_elements_at_0_K_eV": {"Al": -6.67, "Ti": -7.78}, "in_equilibrium_with": ["the phases into which the crystal would decompose, in its place", "O₂ gas at 1000 K and 1 bar", "solid GeO₂ from the Materials Project", "solid TiO₂ from the Materials Project", "solid Al₂GeO₅ (structure by analogy)"]}, "unpaired_electrons": {"+1": null, "0": 1, "-1": 0}, "capture_of_a_carrier": {"charge_before": 0, "captures": "electron", "zero_phonon_line_eV": 3.47, "relaxation_energy_eV": 1.22, "mean_phonon_energy_meV": 62, "huang_rhys_factor": null, "classical_barrier_to_nonradiative_capture_eV": 1.04, "emission_peak_if_radiative_eV": 2.25, "emission_width_at_300_K_eV": 0.71}}, "structure": {"cell": {"a": 9.969, "b": 8.89, "c": 5.554, "beta": 109.84}, "sites": [["Ti", "4e", 0, 0.1019, 0.25], ["Ge", "8f", 0.2049, 0.4139, 0.2572], ["O", "8f", 0.1075, 0.0681, 0.6251], ["O", "8f", 0.1346, 0.5232, 0.4444], ["O", "8f", 0.1418, 0.23, 0.2448]], "relaxed_in": "r²SCAN", "starting_structure": "a calculated one from the Materials Project"}, "ground_state": {"method": "r²SCAN", "program": "our DFT code", "energy_above_hull_meV_per_atom": 51, "magnetic_order": "none"}, "notes_on_the_results": {"notes": ["Aligned by the mean electrostatic potential, HSE06's valence-band top lies 0.80 eV below r²SCAN's, and its conduction-band bottom 0.53 eV above r²SCAN's, whose gap is 3.80 eV with the supercell's settings. Unless it is said below, a deep level stays put while those edges move, so its depth changes by that edge's shift.", "The formation energies and levels are from single points in our DFT code with r²SCAN, at the same k-point, on the structures that VASP relaxed: the perfect cell's and the defect's at charges of +1, 0 and −1, and also as the trapped hole distorts it. The elements' energies are our DFT code's too, as the chemical potentials are. The structures, the spins, the orbitals that decide which states count and the relaxation that follows a capture are VASP's. So are r²SCAN's own gap and band edges above, and the energy by which the perfect crystal traps a carrier, which therefore compares only roughly with the energies here.", "The level (+1/0) isn't settled, since if the localised hole comes out too deep, it comes out too near the valence band. At the level (0/−1) the hole is localised on a single O (one with 1 Al and 1 Ge neighbours). Its energy is taken from the orbital that it empties, in the distorted cell with that orbital filled, since r²SCAN would spread it out, and moves with the valence-band top from r²SCAN to HSE06.", "At a charge of −1, it has 6 O at 1.85 to 1.98 Å, where Ti had 6 O at 1.82 to 2.10 Å. At a charge of +1, it has 6 O at 1.81 to 1.96 Å, where Ti had 6 O at 1.82 to 2.10 Å, and lies 0.3 Å off the site, and 2 O atoms have moved 0.9 Å off their sites, and two O have formed a bond of 1.52 Å. At a charge of 0 the defect has the localised hole. 82% of its orbital is on one O. The O's bond to Ge, of 1.73 Å, lengthens by 0.09 Å, and its bond to Al, of 1.85 Å, lengthens by 0.17 Å. The angle between those two bonds opens from 146° to 159°.", "These energies put the crystal 51 meV per atom above its competing phases of other formulas, so it is taken as level with them, which narrows the chemical potentials' range or fixes them.", "At a charge of 0 the defect can capture an electron from the conduction-band bottom, which frees 3.47 eV. The atoms then move, by 6.2 amu^½ Å in mass-weighted distance, and give 1.22 eV to phonons, so the emission peaks at 2.25 eV. Of that relaxation, 0.34 eV is the correction for the cell's size, mostly for the ions' polarisation beyond it. The motion and its forces are only those within the cell. By the forces that set off that motion, the phonons' mean energy is 62 meV, and so the Huang–Rhys factor is 20. That makes the band 0.64 eV wide at half its height in the cold, and 0.71 eV at 300 K. The two states' parabolas cross 1.0 eV up, which is the classical barrier to capture without light. Any error in HSE06's gap passes into these energies. Stiff modes rule the phonons' mean energy, and far softer ones the atoms' motion, so that Huang–Rhys factor can't be trusted. The electron is taken from its band's edge, though by this method it first traps itself in this crystal, by 0.65 eV, which would lower the zero-phonon line by as much. In our tests in GaN, this method's emission peaks were 0.15 to 0.9 eV too low.", "By this method a hole also traps itself in the perfect crystal, by 0.80 eV, so no more than the rest of its depth binds it to the defect.", "O₂ is taken as no richer than at 1000 K and 1 bar, and all else is at 0 K. With the Fermi level less than 1.53 eV below the conduction-band bottom its energy is below zero, so it would form until it had pushed the Fermi level back. No growth is in equilibrium with so unstable a crystal. Its own atoms' chemical potentials are on average 0.05 eV higher than those that are used, and one element's may be many times that, which would shift the formation energies, but not the levels.", "With two or more holes, this defect may have a lower structure than the search found, since two O atoms can then bond, and not every pair was tried. So the values that this is likeliest to change aren't given, and the others are for the structures that were found.", "The remaining notes are on the crystal's structure and ground state.", "The crystal's relaxation moved far from the starting structure."]}, "run_times": {"this_property": ["Our DFT code, r²SCAN single point, 6 runs: from 6 s (18 atoms, 36 k-points) to 57 s (72 atoms, 1 k-point, spin-polarised) on 4 vCPUs, summing to 2.8 min.", "Our DFT code, HSE06 single point with band energies (18 atoms, 30 k-points, bands at 3 k-points): 42 s on 16 vCPUs (AMD EPYC).", "Our DFT code, r²SCAN single point with band energies (18 atoms, 90 k-points, bands at 4 k-points): 39 s on 4 vCPUs (AMD EPYC 7R43).", "Our DFT code, r²SCAN DFPT Γ-point phonons, permittivity and Born charges with their ground state (18 atoms, 36 k-points, further k-points of its own for the field's response): 60 s on 16 vCPUs (Intel Xeon).", "pydefect, finite-size charge corrections, 19 runs: 2 to 4 s each on 4 vCPUs, summing to 45 s.", "Our DFT code, r²SCAN single point with band energies (18 atoms, 90 k-points, bands at 14 k-points): 11 s on 4 vCPUs (Intel Xeon).", "Its runs, timed or not, include those on the perfect crystal, and any on an element, but not those behind its hull of competing phases."]}}